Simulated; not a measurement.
{"material": "amorphous La₀.₇Si₀.₃O₁.₆₅ on monolayer MoSe₂", "family": "amorphous insulators on monolayer channels", "design": {"channel": "MoSe2", "host": "La", "guest": "Si", "share": 0.3, "nitrogen": 0}, "what": "one cell of amorphous La₀.₇Si₀.₃O₁.₆₅", "formula": "La26O61Si11", "method": "Quenched from the melt with the learned potential PET-MAD, which also gave the vibrations, and relaxed with its cell in r²SCAN (our DFT code). The gap with vibrations is from one snapshot, so its difference from the gap at rest is noisy. A gap is at Γ. It passes over one filled level for every 20 anions, and up to as many empty ones that are spread over fewer than ten atoms. The optical permittivity is from r²SCAN in VASP.", "check_against_measurements": {"summary": "This method failed its check, against 20 barriers for holes by photoemission on MoS₂ and WS₂ of one or more layers. A change of insulator was 1.31 eV off (root mean square), where 0.5 was allowed and predicting no change gives 1.28. The values were 1.0 eV off, and the worst, one each of TiO₂ and ZnO, 2.5 eV. Three changes of channel on silica were 0.95 eV off, against 0.57. Six conduction edges by internal photoemission were from 0.4 eV too low to 1.4 eV too high. These figures are from before hydrogen was tethered to the anions in the melt. The channel's gap, which the barrier for electrons subtracts, is unchecked, as are the density, the permittivity and the bonds.", "properties": {}}, "caveats": ["By our own rule, a cell is partly crystallised if its cations' strongest Bragg peak is over half a perfect crystal's. Glassy ones have 0.15 to 0.4 of it, and some lie between.", "The hybrid's gaps of these glasses can miss those of real films by about 2 eV either way. Silica's is 9.9 eV against a measured 8.9 (Afanas'ev and Stesmans, 2000)."], "quench_ps": 14.7, "partly_crystallised": false, "density_g_cm3": 5.331, "optical_permittivity_zz": 3.769, "gap_ev": {"r2scan": 4.535, "hse06": 5.613, "dielectric_dependent_pbe0": 6.497, "dielectric_dependent_pbe0_with_vibrations": 6.182}, "cations": {"La": {"anions_around": 7.308, "median_bond_angstrom": 2.527}, "Si": {"anions_around": 4.0, "median_bond_angstrom": 1.631}}, "largest_force_left_ev_angstrom": 0.037, "structure_from_learned_potential": {"lattice_angstrom": [[11.475, 0.0, 0.0], [0.0, 11.475, 0.0], [0.0, 0.0, 11.475]], "sites_fractional": [["O", 0.1842, 0.7639, 0.2955], ["La", 0.6284, 0.3592, 0.5244], ["La", 0.1325, 0.1974, 0.4558], ["La", 0.061, 0.5573, 0.9484], ["O", 0.885, 0.6121, 0.828], ["O", 0.6941, 0.4962, 0.6668], ["Si", 0.1469, 0.0427, 0.2192], ["La", 0.2728, 0.7685, 0.107], ["La", 0.8562, 0.944, 0.6248], ["Si", 0.6185, 0.9414, 0.3878], ["O", 0.8279, 0.4437, 0.1781], ["O", 0.7745, 0.1338, 0.1168], ["La", 0.1199, 0.2589, 0.8182], ["La", 0.7898, 0.1782, 0.8495], ["O", 0.1269, 0.3648, 0.0012], ["O", 0.6953, 0.0011, 0.4901], ["O", 0.2693, 0.0236, 0.2901], ["O", 0.6519, 0.2885, 0.9325], ["La", 0.9677, 0.2622, 0.0857], ["O", 0.749, 0.6202, 0.0454], ["La", 0.0141, 0.9179, 0.9428], ["La", 0.2725, 0.4929, 0.4537], ["O", 0.3093, 0.2764, 0.5203], ["O", 0.2285, 0.9644, 0.8147], ["O", 0.6749, 0.2508, 0.3421], ["Si", 0.8693, 0.2495, 0.594], ["O", 0.4304, 0.4486, 0.5977], ["O", 0.4034, 0.6289, 0.3259], ["O", 0.123, 0.9377, 0.1238], ["La", 0.988, 0.8158, 0.2787], ["O", 0.1534, 0.1222, 0.6567], ["O", 0.3209, 0.6699, 0.5611], ["Si", 0.8062, 0.7246, 0.7924], ["O", 0.8775, 0.8605, 0.4374], ["O", 0.4897, 0.9962, 0.4033], ["O", 0.9661, 0.258, 0.2974], ["La", 0.4431, 0.0417, 0.1858], ["O", 0.8878, 0.3702, 0.9298], ["O", 0.7423, 0.2069, 0.6398], ["O", 0.2947, 0.5576, 0.0178], ["Si", 0.7417, 0.9957, 0.1266], ["La", 0.767, 0.6821, 0.4624], ["O", 0.9806, 0.1238, 0.9202], ["O", 0.5942, 0.5499, 0.4347], ["O", 0.9411, 0.2902, 0.7078], ["La", 0.4578, 0.2699, 0.8904], ["O", 0.4589, 0.2387, 0.1039], ["O", 0.3588, 0.9486, 0.0056], ["La", 0.8347, 0.1232, 0.3478], ["O", 0.4314, 0.8453, 0.2122], ["O", 0.1353, 0.7507, 0.9351], ["Si", 0.8362, 0.5842, 0.1491], ["O", 0.6345, 0.9503, 0.0481], ["O", 0.6127, 0.8021, 0.3845], ["O", 0.0458, 0.917, 0.7102], ["O", 0.8449, 0.8458, 0.8522], ["O", 0.51, 0.8419, 0.6717], ["O", 0.4449, 0.0536, 0.8254], ["La", 0.9826, 0.4527, 0.3367], ["O", 0.1146, 0.5549, 0.748], ["O", 0.3852, 0.6472, 0.8138], ["O", 0.4979, 0.479, 0.9263], ["O", 0.1547, 0.1736, 0.1652], ["O", 0.8467, 0.3574, 0.5057], ["La", 0.3383, 0.823, 0.4097], ["La", 0.5176, 0.6345, 0.6504], ["La", 0.6331, 0.3298, 0.1708], ["Si", 0.3242, 0.0319, 0.8979], ["O", 0.274, 0.1583, 0.9314], ["La", 0.9502, 0.5049, 0.6432], ["Si", 0.5029, 0.5297, 0.3249], ["O", 0.9752, 0.6145, 0.1346], ["La", 0.217, 0.7262, 0.7254], ["O", 0.3035, 0.3301, 0.7538], ["La", 0.534, 0.0411, 0.6269], ["O", 0.4946, 0.2456, 0.6645], ["La", 0.602, 0.7344, 0.1702], ["O", 0.6738, 0.9865, 0.2604], ["O", 0.0418, 0.0281, 0.3151], ["La", 0.2793, 0.357, 0.1373], ["O", 0.8571, 0.9171, 0.1287], ["O", 0.6854, 0.0086, 0.7605], ["O", 0.8218, 0.742, 0.652], ["O", 0.4721, 0.7019, 0.0118], ["O", 0.0914, 0.3891, 0.5071], ["O", 0.5768, 0.5322, 0.2038], ["Si", 0.4124, 0.5907, 0.943], ["O", 0.1786, 0.4336, 0.2799], ["O", 0.6684, 0.6951, 0.8166], ["O", 0.7996, 0.6671, 0.2604], ["La", 0.5644, 0.8689, 0.8678], ["Si", 0.167, 0.9858, 0.6822], ["La", 0.7178, 0.4863, 0.885], ["O", 0.9333, 0.1387, 0.5318], ["O", 0.2434, 0.9143, 0.5896], ["O", 0.4427, 0.4023, 0.3323], ["O", 0.9508, 0.6015, 0.4692], ["Si", 0.3772, 0.3217, 0.6343]]}, "structure_after_r2scan": {"lattice_angstrom": [[11.315, 0.03, -0.12], [0.03, 11.439, -0.336], [-0.12, -0.336, 11.794]], "sites_fractional": [["O", 0.1852, 0.7907, 0.2802], ["La", 0.6336, 0.3389, 0.5286], ["La", 0.1804, 0.1382, 0.4769], ["La", 0.0516, 0.5668, 0.9482], ["O", 0.8802, 0.6274, 0.8226], ["O", 0.7238, 0.4456, 0.6867], ["Si", 0.1291, 0.0895, 0.2047], ["La", 0.2669, 0.7925, 0.0913], ["La", 0.8566, 0.9454, 0.6168], ["Si", 0.6021, 0.922, 0.3957], ["O", 0.9362, 0.5106, 0.1456], ["O", 0.6395, 0.0953, 0.1078], ["La", 0.1285, 0.2756, 0.8122], ["La", 0.7763, 0.205, 0.8066], ["O", 0.1135, 0.3724, 0.9897], ["O", 0.6819, 0.9742, 0.5002], ["O", 0.2601, 0.1054, 0.2669], ["O", 0.6786, 0.3008, 0.9665], ["La", 0.9308, 0.2863, 0.0479], ["O", 0.7465, 0.6138, 0.0565], ["La", 0.0021, 0.922, 0.933], ["La", 0.2913, 0.4626, 0.4545], ["O", 0.368, 0.21, 0.5641], ["O", 0.234, 0.9607, 0.8211], ["O", 0.645, 0.2126, 0.354], ["Si", 0.8978, 0.2259, 0.572], ["O", 0.4414, 0.4276, 0.6093], ["O", 0.4228, 0.6141, 0.3336], ["O", 0.1169, 0.9762, 0.1126], ["La", 0.9925, 0.8526, 0.2664], ["O", 0.1496, 0.1151, 0.6805], ["O", 0.3159, 0.6529, 0.558], ["Si", 0.7955, 0.7289, 0.7777], ["O", 0.8972, 0.8579, 0.4421], ["O", 0.4709, 0.9796, 0.4144], ["O", 0.8431, 0.2805, 0.2284], ["La", 0.4469, 0.0548, 0.204], ["O", 0.8941, 0.4002, 0.8903], ["O", 0.7687, 0.1763, 0.6054], ["O", 0.2759, 0.5645, 0.0112], ["Si", 0.7106, 0.9792, 0.1398], ["La", 0.7857, 0.6819, 0.4387], ["O", 0.947, 0.1279, 0.8991], ["O", 0.6065, 0.5556, 0.4805], ["O", 0.9574, 0.2867, 0.6848], ["La", 0.475, 0.2647, 0.9194], ["O", 0.4448, 0.2576, 0.1188], ["O", 0.3649, 0.965, 0.0149], ["La", 0.8245, 0.1219, 0.3429], ["O", 0.4205, 0.8488, 0.2148], ["O", 0.1349, 0.7617, 0.9142], ["Si", 0.8668, 0.6349, 0.1317], ["O", 0.6683, 0.8679, 0.0615], ["O", 0.5948, 0.7815, 0.3872], ["O", 0.0535, 0.8998, 0.7074], ["O", 0.8263, 0.8583, 0.8321], ["O", 0.5005, 0.8429, 0.6872], ["O", 0.4444, 0.0594, 0.8374], ["La", 0.994, 0.412, 0.3338], ["O", 0.1049, 0.5356, 0.7513], ["O", 0.3739, 0.63, 0.8122], ["O", 0.4883, 0.4768, 0.9406], ["O", 0.0955, 0.2172, 0.1595], ["O", 0.8649, 0.3191, 0.4777], ["La", 0.3416, 0.7972, 0.4043], ["La", 0.5106, 0.6411, 0.6552], ["La", 0.633, 0.3175, 0.1941], ["Si", 0.3235, 0.039, 0.9076], ["O", 0.2676, 0.166, 0.9418], ["La", 0.923, 0.494, 0.6546], ["Si", 0.5336, 0.5293, 0.3591], ["O", 0.9628, 0.7252, 0.0795], ["La", 0.2021, 0.7081, 0.7266], ["O", 0.3269, 0.3213, 0.7724], ["La", 0.5092, 0.0344, 0.631], ["O", 0.5402, 0.2513, 0.7085], ["La", 0.5869, 0.7173, 0.1722], ["O", 0.657, 0.9588, 0.2725], ["O", 0.0445, 0.062, 0.3113], ["La", 0.257, 0.3588, 0.1262], ["O", 0.8504, 0.9929, 0.1618], ["O", 0.6753, 0.0286, 0.7617], ["O", 0.8047, 0.7308, 0.6397], ["O", 0.4571, 0.7022, 0.0123], ["O", 0.1353, 0.3281, 0.4728], ["O", 0.631, 0.53, 0.2598], ["Si", 0.3974, 0.5881, 0.9419], ["O", 0.1891, 0.4522, 0.2825], ["O", 0.6594, 0.6955, 0.8096], ["O", 0.8264, 0.7058, 0.2487], ["La", 0.5862, 0.892, 0.8725], ["Si", 0.1722, 0.9781, 0.6927], ["La", 0.7096, 0.4973, 0.8909], ["O", 0.9635, 0.1109, 0.5182], ["O", 0.2514, 0.9302, 0.5865], ["O", 0.4814, 0.3975, 0.3647], ["O", 0.941, 0.5551, 0.4666], ["Si", 0.4112, 0.3047, 0.6649]]}, "run_times": ["r²SCAN and HSE06 on the channel in our DFT code, 2 runs (3 to 12 atoms): 10 to 58 s each on 16 vCPUs (AMD EPYC).", "melt, quench and vibrations of the glass with PET-MAD, 6 runs (98 atoms): 1,743 to 2,119 s each on 4 vCPUs (AMD EPYC).", "r²SCAN relaxation of the glass in our DFT code, 6 runs (98 atoms): 202 to 848 s each on 16 vCPUs (AMD EPYC, Intel Xeon).", "levels of the glass in our DFT code, once with HSE06 and twice with dielectric-dependent PBE0, 6 runs (98 atoms): 207 to 514 s each on 16 vCPUs (AMD EPYC).", "melt and quench of the film with PET-MAD, 16 runs (126 atoms): 1,905 to 2,427 s each on 4 vCPUs (AMD EPYC).", "relaxation of the sheet on the film with PET-MAD and D3, 16 runs (162 atoms): 372 to 684 s each on 4 vCPUs (AMD EPYC).", "r²SCAN+rVV10 relaxation of the stack in our DFT code, 15 runs (162 atoms): 91 to 214 s each on 16 vCPUs (AMD EPYC, Intel Xeon).", "r²SCAN+rVV10 relaxation of the stack in our DFT code, with no result as it stopped with an error, 2 runs: 268 to 333 s each on 16 vCPUs (AMD EPYC)."]}